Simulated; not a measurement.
{"formula": "CsGaH2", "space_group": "Pnma", "property": "relaxed structure and formation energy", "method": {"name": "r²SCAN", "program": "dft", "known_error": "On compounds other than oxides and halides in our tests, it missed measured formation enthalpies by 0.06 eV per atom and volumes by 1.6% on average. Its competing phases and elements may have used any of our builds. Put on one zero, their energies agreed within 0.13 meV per atom in nine of ten, but about one magnetic run in fifty ended in another state."}, "notes": ["A learned potential took the relaxation's first steps, and DFT finished it. No distortion of lower symmetry was looked for, except any that an order of spins or orbitals brings, so the crystal may be unstable against one.", "The hull is built from a list of measured and predicted phases of these elements, in the same method. Most of those were relaxed by a learned potential and then loosely by DFT, which in a few left the potential's cell as it was.", "The formation energy leaves out zero-point energy, which matters with so much hydrogen.", "A label such as H1 counts that element's sites, in the structure's order.", "The formation energy is relative to bcc Cs, α-Ga and H₂ molecules.", "Our list of phases has no other structure of this formula, so none was compared.", "The gap in r²SCAN is typically 20 to 30% too narrow, by our tests."], "values": {"formation_energy_eV_per_atom": -0.325, "energy_above_hull_meV_per_atom": 0, "cohesive_energy_eV_per_atom": 2.37, "band_gap_eV": 1.59, "gap_is_direct": false, "least_direct_gap_eV": 1.65, "density_g_per_cm3": 3.8, "volume_Å3_per_atom": 22.35, "magnetic_order": "none", "dimensions_of_bonding": 3, "is_polar": false, "nearest_neighbours_Å": {"Ga–H": 1.65, "Cs–H": 3.15}, "neighbours": {"Cs": "8 H at 3.15 to 3.22 Å", "Ga": "2 H at 1.65 and 1.66 Å (97° apart) and 2 Ga at 2.54 Å (Ga–Ga–Ga 127°)", "H1": "1 Ga at 1.65 Å and 4 Cs (2 at 3.16 and 2 at 3.17 Å)", "H2": "1 Ga at 1.66 Å and 4 Cs (2 at 3.15, 1 at 3.21 and 1 at 3.22 Å)"}, "shortest_distances_of_other_pairs_Å": {"Cs–Ga": 3.58}, "lowest_mixture_of_other_formulas": [{"formula": "Cs10Ga9H25", "space_group": "P6_3/mcm", "share_of_atoms": 0.55, "formation_energy_eV_per_atom": -0.304}, {"formula": "Cs8Ga5H15", "space_group": "Fd-3", "share_of_atoms": 0.35, "formation_energy_eV_per_atom": -0.304}, {"formula": "CsGa3", "space_group": "I-4m2", "share_of_atoms": 0.1, "formation_energy_eV_per_atom": -0.226, "structure_is_from": "the Materials Project"}], "energy_above_that_mixture_meV_per_atom": -29}, "structure": {"cell": {"a": 7.858, "b": 4.555, "c": 9.994}, "sites": [["Cs", "4c", 0.1213, 0.25, 0.1748], ["Ga", "4c", 0.0603, 0.25, 0.5302], ["H", "4c", 0.1015, 0.25, 0.6922], ["H", "4c", 0.261, 0.25, 0.4772]], "relaxed_in": "r²SCAN", "before_relaxation": {"source": "a guess, made by putting other elements into another crystal's structure, and relaxing or resizing it with learned potentials", "space_group": "Pnma", "cell": {"a": 7.825, "b": 4.535, "c": 10.005}, "sites": [["Cs", "4c", 0.1164, 0.25, 0.1752], ["Ga", "4c", 0.0614, 0.25, 0.5304], ["H", "4c", 0.1071, 0.25, 0.6912], ["H", "4c", 0.2625, 0.25, 0.477]]}}, "notes_on_the_results": {"notes": ["The relaxed crystal is itself among the listed phases, one built by analogy with a form of RbGaH₂.", "No moments survive from a start with parallel spins.", "The band gap is indirect, from Γ to a point near k = (0, 0.44, 0). The least direct gap lies at Γ. Here k is in the reciprocal axes of the conventional cell."]}, "run_times": {"relaxation_and_ground_state": ["The learned potential PET-MAD, first guess at the structure, which DFT may not use (16 atoms): 10 s on 4 vCPUs (Intel Xeon).", "r²SCAN single point, 2 runs (16 atoms): 16 s (108 k-points) and 20 s (45 k-points, spin-polarised) on 4 vCPUs (Intel Xeon).", "r²SCAN relaxation (16 atoms, 45 k-points, 5 steps): 11 s on 16 vCPUs (Intel Xeon).", "r²SCAN single point with band energies (16 atoms, 45 k-points, bands at 54 k-points): 5 s on 16 vCPUs (AMD EPYC).", "r²SCAN single point with band energies, 2 runs (16 atoms, 45 k-points): 16 s (bands at 7 k-points) and 21 s (bands at 13 k-points) on 4 vCPUs (Intel Xeon).", "Together these used 9.8 vCPU-minutes."]}}